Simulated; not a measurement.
{"formula": "Cs2BiCuCl6", "space_group": "Fm-3m", "property": "electric field gradients and quadrupole couplings", "method": {"name": "r²SCAN+rVV10", "program": "dft", "known_error": "In our tests on 74 crystals, 83 quadrupole couplings of various elements lay typically 10% from the measured ones, and within 25% four times in five, though small ones can be far off."}, "notes": ["The gradients are for atoms at rest. Vzz is the tensor's principal value of largest size. A coupling is the size of eQVzz/h, for the isotope's tabulated quadrupole moment Q (Stone, IAEA, INDC(NDS)-0833, 2021).", "Spin–orbit coupling is left out, which can move the gradients at and beside Bi. In our tests it moved some heavy elements' by next to nothing, and Bi's in Bi₂Se₃ by over half.", "The remaining notes are on the crystal's structure and ground state.", "r²SCAN binds monovalent Cu in halides too weakly against divalent Cu and the metal, by 0.3 to 0.5 eV for each Cu atom in our tests against measurement. So it makes the real CuCl, CuBr and CuI unstable, and halides with less Cu too stable.", "r²SCAN+rVV10 puts Cu's and Ag's filled d levels too high, so such a compound's gap is typically 1 to 2 eV too narrow, and can close.", "With spin–orbit coupling a gap in r²SCAN+rVV10 is usually too narrow, so it needn't be nearer the real one than the gap without."], "structure": {"cell": {"a": 10.408}, "sites": [["Cs", "8c", 0.25, 0.25, 0.25], ["Bi", "4a", 0, 0, 0], ["Cu", "4b", 0.5, 0.5, 0.5], ["Cl", "24e", 0.261, 0, 0]], "relaxed_in": "r²SCAN+rVV10", "starting_structure": "a calculated one from the Materials Project"}, "values": {"sites": {"Cs": {"Vzz_1e21_V_per_m2": 0.0}, "Bi": {"Vzz_1e21_V_per_m2": 0.0}, "Cu": {"Vzz_1e21_V_per_m2": 0.0}, "Cl": {"Vzz_1e21_V_per_m2": 12.8, "asymmetry": 0.0, "Vzz_axis": "along ⟨100⟩ (along its bonds to Bi and Cu)", "isotope": "35Cl", "quadrupole_coupling_size_MHz": 25.3, "highest_NQR_line_MHz": 12.7}}}, "ground_state": {"method": "r²SCAN+rVV10", "program": "dft", "energy_above_hull_meV_per_atom": 2, "magnetic_order": "none"}, "notes_on_the_results": {"notes": ["Among the atoms of Cl, Vzz lies along 3 different directions.", "By Löwdin's projections, Cl's p orbital along the axis of Vzz holds 1.70 electrons, and the two across it 1.88 each on average. These counts move charge from anions to cations, so they compare only between sites with like neighbours, and to about 0.03 electron. In our tests an imbalance of under 0.2 electron followed the gradient poorly."]}, "run_times": {"this_property": ["r²SCAN+rVV10 single point with electric field gradients (10 atoms, 5×5×5 k-mesh): 19 s on 4 vCPUs (Intel Xeon).", "r²SCAN+rVV10 single point (10 atoms, 5×5×5 k-mesh): 20 s on 4 vCPUs (Intel Xeon).", "Together these used 2.6 vCPU-minutes."]}}